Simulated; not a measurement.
{"formula": "Ba5Se4S", "space_group": "Immm", "property": "point defect", "of": {"defect": "La on Ba's site", "site": ["Ba", "4i", 0, 0, 0.4036]}, "method": {"name": "r²SCAN+rVV10 supercell at one k-point, searched from several starting structures in PBEsol, corrected for its size, and set against HSE06's band edges", "program": "VASP 6.6.1, with our DFT code for the band edges and the permittivity, and pydefect 0.10.1 for the correction"}, "notes": ["The remaining notes are on the crystal's structure and ground state.", "The gap in r²SCAN+rVV10 is typically 20 to 30% too narrow, by our tests."], "caution": "Some of these results are doubtful; see the notes after them.", "values": {"host_band_gap_eV": 2.84, "stable_charges": [1, 0], "transition_levels": [{"charges": "+1/0", "above_valence_band_eV": 2.8, "below_conduction_band_eV": 0.04, "kind": "shallow donor"}], "formation_energy_with_fermi_level_at_valence_band_top_eV": {"+1": -2.28, "0": 0.52}, "formation_energy_with_fermi_level_in_mid_gap_eV": -0.86, "growth_for_these_energies": {"favours_the_defect": "most", "chemical_potentials_from_elements_at_0_K_eV": {"La": -0.04, "Ba": 0.0}, "in_equilibrium_with": ["solid BaS from the Materials Project", "solid LaS from the Materials Project"]}}, "structure": {"cell": {"a": 4.64, "b": 6.57, "c": 23.216}, "sites": [["Ba", "2a", 0, 0, 0], ["Ba", "4i", 0, 0, 0.2007], ["Ba", "4i", 0, 0, 0.4036], ["Se", "4j", 0.5, 0, 0.0996], ["Se", "4j", 0.5, 0, 0.3016], ["S", "2d", 0.5, 0, 0.5]], "relaxed_in": "r²SCAN+rVV10", "starting_structure": "a calculated one from the Alexandria database"}, "ground_state": {"method": "r²SCAN+rVV10", "program": "our DFT code", "energy_above_hull_meV_per_atom": 4, "magnetic_order": "none"}, "notes_on_the_results": {"notes": ["Charges from +1 to −1 were calculated, in a supercell of 50 atoms whose images lie 11.4 Å apart. There, at one mean-value k-point, away from Γ, VASP relaxed twelve defect structures with PBEsol, and then, with r²SCAN+rVV10, the best at each charge that the defect held. A relaxation stops, often at its first step in the second functional, once it is predicted to gain under 4 meV more in the first or 8 meV in the second, and that gain is counted. One that runs out of steps may have up to 50 meV left. The size correction (after Kumagai and Oba) uses a static permittivity of 12.1 to 12.5 by axis. Of three sites it is on the one that is lowest at a charge of +1, by 0.00 and 0.01 eV in PBEsol. Its other charges were started only there, and on another site its levels may differ.", "Aligned by the mean electrostatic potential, HSE06's valence-band top lies 0.33 eV below r²SCAN+rVV10's, and its conduction-band bottom 0.27 eV above r²SCAN+rVV10's, whose gap is 2.24 eV with the supercell's settings. Unless it is said below, a deep level stays put while those edges move, so its depth changes by that edge's shift.", "The level (+1/0) is shallow: no deeper state of its electron was found by a search that began in PBEsol, and a hydrogen-like model with a calculated band mass of 0.4 free-electron masses binds it by roughly 0.036 eV.", "At a charge of +1, it has 2 S at 2.96 Å and 4 Se at 3.08 to 3.12 Å, where Ba had 2 S at 3.22 Å and 4 Se at 3.29 to 3.31 Å.", "These energies put the crystal 4 meV per atom above its competing phases of other formulas, which is within the functional's error, so it is taken as level with them, which narrows the chemical potentials' range or fixes them.", "Where La has a partly filled d or f shell, its levels are less sure, since r²SCAN misplaces such a shell. At a charge of −1 the extra electrons spread widely from each of the search's usual starting structures that settled in PBEsol, whose conduction band lies too low. So four distorted starting structures were relaxed again at a k-point where that band lies 0.53 eV higher. None gave a settled structure with those electrons localised in the gap. A DX centre isn't ruled out.", "With the Fermi level less than 2.28 eV above the valence-band top its energy is below zero, so it would form until it had pushed the Fermi level back.", "Only the nearest neighbours are listed, so longer bonds may be left out. HSE06 often makes so wide a gap too narrow, by a few tenths of an eV or, in the widest, by over 2 eV, so levels may lie further from one edge or both than is given, and one just inside the true gap may be missed. The edges' error also passes into the formation energies of charged states, and of those with a shallow or localised carrier."], "on_the_method": {"known_error": "Twenty donors' levels were 0.15 eV from measured ones on average, but the seven deeper than 0.1 eV were 0.4 off and the worst 1.4; formation energies were 0.5 eV off for Schottky and Frenkel pairs, nearly all in halides, and a like calculation of neutral oxygen vacancies was 0.8 eV off."}}, "run_times": {"this_property": ["Our DFT code, r²SCAN single point, 2 runs (10 atoms): 9 s (25 k-points) and 16 s (120 k-points) on 4 vCPUs (AMD EPYC).", "Our DFT code, r²SCAN single point with band energies, 2 runs (10 atoms, 25 k-points): 10 s (bands at 13 k-points) and 20 s (bands at 59 k-points) on 4 vCPUs (AMD EPYC).", "Our DFT code, HSE06 single point with band energies (10 atoms, 25 k-points, bands at 4 k-points): 1.9 min on 16 vCPUs (Intel Xeon).", "Our DFT code, r²SCAN single point with band energies (10 atoms, 64 k-points, bands at 4 k-points): 31 s on 4 vCPUs (Intel Xeon).", "Our DFT code, r²SCAN DFPT Γ-point phonons, permittivity and Born charges with their ground state (10 atoms, 40 k-points, further k-points of its own for the field's response): 61 s on 16 vCPUs (Intel Xeon).", "pydefect, finite-size charge corrections, 11 runs: 2 to 3 s each on 4 vCPUs, summing to 30 s.", "Its runs, timed or not, include those on the perfect crystal, and any on an element, but not those behind its hull of competing phases."]}}